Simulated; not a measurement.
{"material": "perovskite SrTiO₃ with 1 Zr for Ti in 4 formula units, as a (001) film clamped to the lattice of SrVO₃", "wanted": "its permittivity, soft modes and gap, as a capacitor's dielectric", "series": ["perovskite SrTiO₃ with 1 Zr for Ti in 4 formula units, as a (001) film clamped to the lattice of an electrode: the electrode changes", "perovskite SrTiO₃ with 1 M for Ti in 4 formula units, as a (001) film clamped to the lattice of SrVO₃: M changes"], "method": "Plane-wave PAW DFT in VASP 6.6.1 (a patched build, r10), at 0 K and without spin, in a neutral periodic cell, Sr₄Ti₃ZrO₁₂. It has a cutoff of 600 eV, mostly the GW potentials, a correction for Pulay stress, and 16 k-points, moved a quarter of a step off Γ. The learned potential PET-MAD searched for distortions from 33 shaken starts, and PBEsol relaxed its lowest minimum. Each functional relaxed the atoms and the lattice itself, and went on downhill wherever a vibration at Γ was unstable, alone or with a strain, whose stiffness was taken from the learned potential. So only distortions with this cell's period were tried. The film is a bulk cell with no surfaces, which can stretch and shear out of its plane. Its strain is counted from the stress-free cell's lattice in the same functional, made cubic at its own volume, and is positive in tension. The electrode gives only its lattice, which is relaxed in that functional without spin. The misfit is between the two crystals' lattices, each averaged to its ideal phase's symmetry. Force constants are by central differences: along all 57 directions in PBEsol, and along the soft and polar ones (13 in r²SCAN+rVV10 and 13 in the LDA) in the others, with PBEsol's between the rest. Optical permittivities and Born charges are by perturbation theory, which VASP doesn't have for meta-GGAs. So each permittivity that is labelled r²SCAN+rVV10 has that functional's structure and forces, but PBEsol's optical part and Born charges on that structure. For fields of 1 MV/cm, the atoms are relaxed at fixed strain under the field's forces on their zero-field Born charges, with the symmetry that the field leaves. Gaps are on a finer mesh through Γ. A hybrid's is for the r²SCAN+rVV10 structure, as PBEsol's gap there plus the hybrid's change from it on a coarse mesh. The dielectric-dependent hybrid is PBE0 with its share of exact exchange set to 1 over PBEsol's mean optical permittivity there.", "definitions": "Permittivities are relative and at fixed strain, for one domain with classical ions at 0 K, and have no part from moving walls, hopping defects or carriers. a, b and c are the conventional axes of the ideal perovskite structure, as this cell deforms them. Where it shears them, values along a, b and c are along the three perpendicular directions that lie nearest to them. A mean is a third of the trace. A numerical range is for every force constant being 0.1 eV/Å² stiffer or softer, and a permittivity is given as over a value where a direction that carries a dipole is too flat to resolve. The permittivity between two fields is the change in electric displacement over the change in field, each applied to the relaxed cell. An axis's soft mode is the lowest transverse vibration that gives at least a tenth of the ions' permittivity along it, or else the one that gives most. Where several give about a tenth, a slight change in the forces can change which that is. Even with no strain, a film's plane can split equal vibrations, and so their share. A negative frequency is an imaginary one. A polar distortion is one that allows a polarisation which the ions on their ideal sites wouldn't, and may be only a dopant's off-centring. Shifts are from the nearest ideal sites, less the anions' mean shift. Their polarisation has no part from the electrons, and includes that of the atoms that move around a dopant or vacancy, which isn't ferroelectricity. Space groups hold within 0.012 Å, and coordinations are Hoppe's effective ones. A cell's framework is the bonds of the cations on Ti's sites, up to 1.3 times each one's mean length. The cell counts as its phase while it keeps most of the ideal framework's bonds, gains few others, and keeps roughly its shape, so it may be tilted, distorted, or rebuilt around a dopant.", "known_errors": ["Against measurements, where the first method is judged by marks that were set beforehand. In these checks alone, a cell with any polar distortion counts as having a 1/ε of 0, since none of the measured crystals is ferroelectric.", "1/ε of titanates and KTaO₃ at room temperature, in r²SCAN+rVV10, PBEsol and the LDA: 5 values are off by a mean 46%, 61% and 32%, or with signs −43%, −61% and −12% (mark 20%). That misses. Scored again afterwards, with each polar cell's own permittivity: 5 values are off by a mean 36%, 42% and 32%, or with signs −33%, −41% and −12%.", "1/ε of rutile, titanates and BaZrO₃ under 50 K, in r²SCAN+rVV10, PBEsol and the LDA: 6 values are off by a mean 32%, 49% and 31%, or with signs −27%, −49% and −2.7% (mark 20%). That misses.", "1/ε between undoped oxides or their axes, in r²SCAN+rVV10, PBEsol and the LDA: 20 changes are off by 23%, 24% and 26% of their mean size (mark 50%); the sign is right in 20, 20 and 20 of 20 (mark 80%). That passes. Scored again afterwards, with each polar cell's own permittivity: 20 changes are off by 24%, 26% and 26% of their mean size; the sign is right in 20, 19 and 20 of 20.", "1/ε with doping or alloying, in rutile, perovskites and MgO, where Al in rutile has only a sign, in r²SCAN+rVV10, PBEsol and the LDA: 7 changes are off by 132%, 122% and 136% of their mean size (mark 50%); the sign is right in 8, 5 and 7 of 10 (mark 80%). That misses. Scored again afterwards, with each polar cell's own permittivity: 7 changes are off by 62%, 72% and 63% of their mean size; the sign is right in 8, 6 and 7 of 10.", "Whether a crystal, alloy or strained film is ferroelectric when cold, in r²SCAN+rVV10, PBEsol and the LDA: it's right in 17, 15 and 17 of 19 (mark 80%). That passes.", "Anatase's soft mode under strain, with no measurement on strained rutile, in r²SCAN+rVV10, PBEsol and the LDA: 3 changes are off by 113%, 121% and 62% of their mean size (mark 50%); the sign is right in 3, 3 and 3 of 3 (mark 100%). That misses.", "SrTiO₃'s permittivity between ±1 MV/cm at room temperature, from a fit that is probably extrapolated, and which of two directions in rutile a field lowers more, in r²SCAN+rVV10, PBEsol and the LDA: 1 value is off by 39%, 54% and 17%, or with signs 39%, 54% and 17% (mark 30%); the sign is right in 1, 1 and 1 of 1 (mark 100%). That misses.", "Undoped oxides' soft modes at room temperature, in r²SCAN+rVV10, PBEsol and the LDA: 11 values are off by a mean 17%, 27% and 15%, or with signs −14%, −27% and −9% (mark 15%). That misses.", "Lattice constants from rutile to RuO₂, IrO₂ and SnO₂, in r²SCAN+rVV10, PBEsol and the LDA: 6 changes are off by 10%, 17% and 16% of their mean size (mark 20%); the sign is right in 6, 6 and 6 of 6 (mark 100%). That passes.", "Undoped oxides' lattice constants at room temperature, in r²SCAN+rVV10, PBEsol and the LDA: 12 values are off by a mean 0.2%, 0.3% and 1.2%, or with signs −0.2%, −0.3% and −1.2% (mark 0.5%). That passes.", "Undoped oxides' optical permittivity, which for the first method is PBEsol's on its structure, in r²SCAN+rVV10, PBEsol and the LDA: 7 values are off by a mean 15%, 16% and 15%, or with signs 15%, 16% and 15% (mark 10%). That misses.", "Undoped oxides' gaps, mostly optical ones, in HSE06, the dielectric-dependent hybrid, r²SCAN+rVV10, PBEsol and the LDA: 18 values are off by a mean 8%, 6%, 29%, 42% and 40%, or with signs −2.6%, 3.0%, −29%, −42% and −40% (mark 10%); 11 changes are off by 38%, 20%, 38%, 48% and 43% of their mean size (mark 50%); the sign is right in 10, 11, 10, 9 and 10 of 11 (mark 80%). That passes.", "Undoped SrTiO₃ is slightly ferroelectric here in r²SCAN+rVV10 and PBEsol, but not in the LDA, so a change that undoes this can raise its permittivity. The real crystal isn't polar even when cold, because of its ions' quantum motion, which is left out here.", "A ferroelectric cell's permittivity is that of one frozen domain. So a dopant or strain that makes it more polar can lower it here, and yet raise it at room temperature, by bringing the Curie point nearer. No such permittivity has a check against measurements.", "A finer k-mesh moved a soft mode's force constant by up to 0.1 eV/Å² in rutile, anatase and SrTiO₃, which is about 3% of a permittivity of 100, and 30% of one of 1,000. Equivalent axes can differ by as much. Four cases were repeated whole on finer meshes, which moved their gaps by under 1%.", "In the first 63 repeats in Quantum ESPRESSO, with other potentials, PBEsol's 1/ε differed by a median 3%. Soft crystals differed more: KTaO₃'s permittivity was about 330 here and 2,500 there, and BaO's 109 and 75.", "A doped cell is one arrangement, and not an average over them. So the arrangement, and the cell's shape, can decide the sign of a change, and of a trend with the share.", "The learned potential slightly favours polar forms. Of the first 135 cells that were searched again from another seed, two ended lower, by 1 and 4 meV per formula unit. "], "doubts": ["Some of these results are doubtful; see the notes after them."], "static_permittivity_normal_to_the_film": {"r²SCAN+rVV10": 41.5, "PBEsol": 43.5, "LDA": 40.1}, "static_permittivity_along_a_b_c": {"r²SCAN+rVV10": [58.0, 58.0, 41.5], "PBEsol": [65.7, 65.7, 43.5], "LDA": [54.7, 54.7, 40.1]}, "mean_static_permittivity": {"r²SCAN+rVV10": 52.5, "PBEsol": 58.3, "LDA": 49.9}, "optical_permittivity_along_a_b_c": {"PBEsol on the r²SCAN+rVV10 structure": [5.74, 5.74, 5.3], "PBEsol": [5.73, 5.73, 5.3], "LDA": [5.78, 5.78, 5.38]}, "normal to the film": {"static_permittivity's_numerical_range": {"r²SCAN+rVV10": [40.6, 42.5], "PBEsol": [42.5, 44.6], "LDA": [39.4, 41.0]}, "permittivity_between_fields_of_±1_MV_per_cm": {"r²SCAN+rVV10": 41.3, "PBEsol": 43.8, "LDA": 39.9}, "polarisation_gained_in_each_field_uC_per_cm2": {"r²SCAN+rVV10": [3.4, 3.74], "PBEsol": [3.53, 4.06], "LDA": [3.28, 3.61]}, "energy_stored_in_each_field_J_per_cm3": {"r²SCAN+rVV10": [1.67, 1.86], "PBEsol": [1.72, 2.05], "LDA": [1.61, 1.81]}}, "soft_mode_along_a_b_c_per_cm": {"r²SCAN+rVV10": [150, 150, 155], "PBEsol": [142, 142, 131], "LDA": [149, 149, 157]}, "its_share_of_the_ions'_permittivity": {"r²SCAN+rVV10": [0.16, 0.16, 0.42], "PBEsol": [0.22, 0.22, 0.15], "LDA": [0.13, 0.13, 0.28]}, "the_cell's_lowest_and_highest_optical_vibration_per_cm": {"PBEsol": [95, 845]}, "gap_eV": {"r²SCAN+rVV10": 2.64, "PBEsol": 2.28, "LDA": 2.23, "HSE06": 3.8, "dielectric-dependent hybrid": 3.88}, "dielectric-dependent_hybrid's_share_of_exact_exchange": 0.179, "space_group": {"r²SCAN+rVV10": "P4, with a polar distortion", "PBEsol": "P4, with a polar distortion", "LDA": "P4, with a polar distortion"}, "a_b_c_A": {"r²SCAN+rVV10": [3.818, 3.818, 4.1], "PBEsol": [3.811, 3.811, 4.096], "LDA": [3.776, 3.776, 4.053]}, "angles_deg": {"r²SCAN+rVV10": [90.0, 90.0, 90.0], "PBEsol": [90.0, 90.0, 90.0], "LDA": [90.0, 90.0, 90.0]}, "volume_per_formula_unit_A3": {"r²SCAN+rVV10": 59.77, "PBEsol": 59.47, "LDA": 57.8}, "mean_polar_shift_of_Ti_along_a_b_c_A": {"r²SCAN+rVV10": [0.0, 0.0, 0.129], "PBEsol": [0.0, 0.0, 0.134], "LDA": [0.0, 0.0, 0.118]}, "polarisation_of_the_ions'_shifts_by_formal_charges_uC_per_cm2": {"r²SCAN+rVV10": 15.0, "PBEsol": 15.7, "LDA": 13.8}, "mean_angle_at_the_anions_that_join_octahedra_deg": {"r²SCAN+rVV10": 165.9, "PBEsol": 165.1, "LDA": 164.6}, "as_a_film": {"normal_along_a_b_c": [0.0, 0.0, 1.0], "electrode's_a_A": {"r²SCAN+rVV10": [3.818], "PBEsol": [3.811], "LDA": [3.776]}, "strain_of_a_that_sets_the_plane_percent": {"r²SCAN+rVV10": [-3.41], "PBEsol": [-3.46], "LDA": [-3.38]}, "mean_stress_in_the_plane_GPa": {"r²SCAN+rVV10": -9.4, "PBEsol": -8.8, "LDA": -9.4}, "energy_over_the_stress-free_cell_meV_per_formula_unit": {"r²SCAN+rVV10": 97.2, "PBEsol": 90.6, "LDA": 91.3}}, "what_explains_them_in_r²SCAN+rVV10": {"by_element": {"Sr": {"mean_bond_A": 2.681, "shortest_bond_A": 2.52, "coordination": 10.1, "largest_shift_A": 0.14, "mean_PBEsol_born_charge_along_a_b_c_e": [2.46, 2.46, 2.68]}, "Zr": {"mean_bond_A": 2.056, "shortest_bond_A": 2.034, "coordination": 5.9, "largest_shift_A": 0.05, "mean_PBEsol_born_charge_along_a_b_c_e": [6.52, 6.52, 6.08]}, "Ti": {"mean_bond_A": 1.922, "shortest_bond_A": 1.84, "coordination": 5.6, "largest_shift_A": 0.19, "mean_PBEsol_born_charge_along_a_b_c_e": [6.97, 6.97, 5.49]}, "O": {"largest_shift_A": 0.47, "mean_PBEsol_born_charge_along_a_b_c_e": [-3.11, -3.11, -2.77]}}, "framework's_bonds": {"ideal": 24, "lost": 0, "new": 0}, "valence_edge": {"over_the_mean_potential_at_the_oxygen_cores_eV": 121.98, "elements'_shares": {"O": 0.96}}, "conduction_edge": {"over_the_mean_potential_at_the_oxygen_cores_eV": 124.63, "elements'_shares": {"Ti": 0.96}}}, "changes": {"from": "perovskite SrTiO₃ with 1 Zr for Ti in 4 formula units, as a (001) film at 0% biaxial strain", "1000 over the static permittivity normal to the film": {"r²SCAN+rVV10": 3.8, "PBEsol": 3.3, "LDA": 7.9, "methods_agree_on_the_sign": "yes"}, "1000 over the mean static permittivity": {"r²SCAN+rVV10": 6.1, "PBEsol": 3.1, "LDA": 9.6, "methods_agree_on_the_sign": "yes"}, "the permittivity between fields of ±1 MV/cm normal to the film": {"r²SCAN+rVV10": -10.1, "PBEsol": -8.3, "LDA": -30.0, "methods_agree_on_the_sign": "yes"}, "the gap, in eV": {"r²SCAN+rVV10": -0.07, "PBEsol": -0.11, "LDA": -0.01, "HSE06": -0.04, "dielectric-dependent hybrid": -0.07, "methods_agree_on_the_sign": "too close to tell"}}, "r²SCAN+rVV10_structure": {"cell_A": [[3.818, 3.818, 0.0], [3.818, -3.818, 0.0], [0.0, 0.0, -8.2]], "fractional_positions": {"Sr": "0.0000 0.0000 0.4877; 0.0000 0.0000 0.0057; 0.5000 0.5000 0.4877; 0.5000 0.5000 0.0057", "Zr": "0.0000 0.5000 0.7483", "Ti": "0.0000 0.5000 0.2484; 0.5000 0.0000 0.7314; 0.5000 0.0000 0.2354", "O": "0.0000 0.5000 0.4943; 0.0000 0.5000 0.0103; 0.3200 0.3014 0.7541; 0.5000 0.0000 0.5040; 0.2220 0.2218 0.2535; 0.5000 0.0000 0.0111; 0.1986 0.8200 0.7541; 0.2782 0.7220 0.2535; 0.8014 0.1800 0.7541; 0.6800 0.6986 0.7541; 0.7218 0.2780 0.2535; 0.7780 0.7782 0.2535"}}, "notes_on_the_results": {"doubts": ["The dopants have one of several orientations to the film, the same at every strain. In the stress-free cell, PBEsol's permittivity is 52.5 normal to this plane, and 52.5 to 111 over the planes that are equivalent without dopants or distortions.", "In r²SCAN+rVV10, PBEsol and the LDA the cell is polar, so its permittivity may be a frozen ferroelectric's, and far from that at room temperature."]}, "run_times": ["a search with the learned potential PET-MAD, 3 runs (20 atoms): 65 to 127 s each on 16 vCPUs (AMD EPYC).", "PBEsol relaxation in VASP, 7 runs (20 atoms): 199 to 1,094 s each on 16 vCPUs (AMD EPYC, Intel Xeon).", "PBEsol forces on displaced atoms in VASP, 9 runs (20 atoms): 739 to 1,348 s each on 16 vCPUs (AMD EPYC).", "r²SCAN+rVV10 relaxation in VASP, 4 runs (20 atoms): 583 to 1,562 s each on 16 vCPUs (AMD EPYC, Intel Xeon).", "PBEsol permittivity and Born charges by perturbation theory in VASP, 3 runs (20 atoms): 577 to 1,007 s each on 16 vCPUs (AMD EPYC, Intel Xeon).", "r²SCAN+rVV10 forces on displaced atoms in VASP, 12 runs (20 atoms): 504 to 953 s each on 16 vCPUs (AMD EPYC, Intel Xeon).", "r²SCAN+rVV10 relaxation under constant forces in VASP, 2 runs (20 atoms): 927 to 1,859 s each on 16 vCPUs (AMD EPYC).", "r²SCAN+rVV10 levels on a fine mesh in VASP (20 atoms): 397 s on 16 vCPUs (AMD EPYC).", "PBEsol relaxation under constant forces in VASP, 2 runs (20 atoms): 192 s each on 16 vCPUs (AMD EPYC).", "PBEsol levels on a fine mesh in VASP, 3 runs (20 atoms): 180 to 248 s each on 16 vCPUs (AMD EPYC).", "LDA relaxation in VASP, 3 runs (20 atoms): 567 to 1,064 s each on 16 vCPUs (AMD EPYC, Intel Xeon).", "LDA forces on displaced atoms in VASP, 5 runs (20 atoms): 92 to 700 s each on 16 vCPUs (AMD EPYC, Intel Xeon).", "LDA permittivity and Born charges by perturbation theory in VASP (20 atoms): 717 s on 16 vCPUs (AMD EPYC).", "LDA relaxation under constant forces in VASP, 2 runs (20 atoms): 194 to 236 s each on 16 vCPUs (AMD EPYC).", "LDA levels on a fine mesh in VASP (20 atoms): 129 s on 16 vCPUs (Intel Xeon).", "HSE06 single point in VASP, 2 runs (20 atoms): 406 to 494 s each on 32 vCPUs (AMD EPYC).", "dielectric-dependent hybrid single point in VASP (20 atoms): 333 s on 32 vCPUs (AMD EPYC)."]}